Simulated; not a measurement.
{"formula": "PdAu8Al2", "space_group": "C2/m", "property": "Mössbauer parameters", "of": {"nucleus": "197Au"}, "method": {"name": "r²SCAN", "program": "dft", "known_error": "Those of linear gold(I) were 11 to 38% too small, and those of square-planar gold(III) up to 1.9 mm/s off, most of all where the measured one is near zero."}, "notes": ["Spin–orbit coupling is left out, which can move the gradients at and beside Au. In our tests it moved some heavy elements' by next to nothing, and Bi's in Bi₂Se₃ by over half.", "Where the asymmetry is near 1, the signs and Vzz's axis say little."], "caution": "Some of these results are doubtful; see the notes after them.", "values": {"sites": {"Au1": {"isomer_shift_mm_per_s": null, "quadrupole_splitting_mm_per_s": 1.06, "Vzz_1e21_V_per_m2": 9.12, "asymmetry": 0.78, "Vzz_axis": "at 58° to its shortest bond (to Al)"}, "Au2": {"isomer_shift_mm_per_s": null, "quadrupole_splitting_mm_per_s": -0.5, "Vzz_1e21_V_per_m2": -4.47, "asymmetry": 0.56, "Vzz_axis": "at 70° to its shortest bond (to Al)"}, "Au3": {"isomer_shift_mm_per_s": null, "quadrupole_splitting_mm_per_s": 0.84, "Vzz_1e21_V_per_m2": 7.85, "asymmetry": 0.18, "Vzz_axis": "at 54° to its shortest bond (to Al)"}, "Au4": {"isomer_shift_mm_per_s": null, "quadrupole_splitting_mm_per_s": 0.52, "Vzz_1e21_V_per_m2": 4.42, "asymmetry": 0.82, "Vzz_axis": "at 15° to its shortest bond (to Al)"}}}, "structure": {"cell": {"a": 14.27, "b": 4.133, "c": 6.614, "beta": 109.54}, "sites": [["Pd", "2a", 0, 0, 0], ["Au", "4i", 0.1059, 0, 0.4625], ["Au", "4i", 0.179, 0, 0.9232], ["Au", "4i", 0.3518, 0, 0.7862], ["Au", "4i", 0.4555, 0, 0.2711], ["Al", "4i", 0.2786, 0, 0.3426]], "relaxed_in": "r²SCAN", "starting_structure": "a calculated one from the Alexandria database"}, "ground_state": {"method": "r²SCAN", "program": "dft", "energy_above_hull_meV_per_atom": 66, "magnetic_order": "none"}, "notes_on_the_results": {"notes": ["The parameters are for atoms at rest. Velocities are for the γ ray of 77.3 keV. The splitting has the sign of eQVzz, for the ground level's tabulated quadrupole moment Q of +547 mb (Stone, IAEA, INDC(NDS)-0833, 2021). A site's number counts its element's sites in the structure's order.", "At Au1 the isomer shift comes out as +1.01 mm/s.", "At Au1, a coarser mesh of k-points changes the quadrupole splitting by 0.05 mm/s.", "At Au2 the isomer shift comes out as +0.53 mm/s.", "At Au2, a coarser mesh of k-points changes the quadrupole splitting by 0.04 mm/s.", "At Au3 the isomer shift comes out as +0.91 mm/s.", "At Au4 the isomer shift comes out as +0.15 mm/s.", "At Au4, a coarser mesh of k-points changes the quadrupole splitting by 0.03 mm/s.", "By Löwdin's projections in the DFT code, Au1's d orbitals hold 9.68 electrons, and dxy + dx²−y² − (dxz + dyz)/2 − dz² is 0.00, with z along the axis of Vzz; Au2's d orbitals hold 9.69 electrons, and dxy + dx²−y² − (dxz + dyz)/2 − dz² is −0.03, with z along the axis of Vzz; Au3's d orbitals hold 9.68 electrons, and dxy + dx²−y² − (dxz + dyz)/2 − dz² is 0.00, with z along the axis of Vzz. These counts move charge from anions to cations, so they compare only between sites with like neighbours, and to about 0.03 electron. A positive imbalance makes Vzz more positive, but uneven p orbitals, which aren't counted, often outweigh it.", "The isomer shift is against a source in Pt, from the density at the nucleus by a straight line that is fitted to the measured shifts of 12 sites. It misses those by nearly a fifth of their range, so the shift isn't given as a value."]}, "run_times": {"this_property": ["r²SCAN single point with electric field gradients (11 atoms, 1,024 k-points): 65 s on 16 vCPUs (Intel Xeon).", "r²SCAN single point with electric field gradients on a coarser k-mesh as a check (11 atoms, 512 k-points): 96 s on 4 vCPUs (Intel Xeon).", "r²SCAN single point (11 atoms, 512 k-points): 18 s on 16 vCPUs (Intel Xeon).", "Together these used 29 vCPU-minutes."]}}